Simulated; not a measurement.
{"formula": "SrF2", "space_group": "Fm-3m", "property": "the optical frequencies, with the atoms that move in each", "method": {"name": "lattice dynamics at Γ, starting from the crystal as relaxed in BLYP", "program": "our DFT code", "run_in": "BLYP", "as_run": ["Our DFT code calculated the vibrations at Γ by perturbation theory in BLYP, for the relaxed crystal."], "in_general": "The harmonic frequencies at the zone centre of the primitive cell are calculated in the ground state's own method and magnetic order, for a metal or an insulator. They leave out the longitudinal shift, anharmonicity and the rest of the zone, so they can't show that a crystal is stable. Against 15 or more crystals' measurements, r²SCAN's and HSE06's highest frequency was typically 2 or 3% off, more if soft. Our DFT code gives the force constants, or VASP the forces on displaced atoms, from which our own scripts take them. The scripts impose the crystal's symmetry and the acoustic sum rule, and find the modes."}, "notes": ["Our DFT code calculated the vibrations at Γ by perturbation theory in BLYP, for the relaxed crystal."], "structure": {"cell": {"a": 5.908}, "sites": [["Sr", "4a", 0, 0, 0], ["F", "8c", 0.25, 0.25, 0.25]], "relaxed_in": "BLYP", "starting_structure": "a measured one from the Crystallography Open Database"}, "values": {"lowest_optical_vibration_at_Γ_in_cm⁻¹": 191, "highest_vibration_at_Γ_without_the_longitudinal_shift_in_cm⁻¹": 267}, "notes_on_the_results": {"notes": ["Optical vibrations at Γ in cm⁻¹, each with the element that has the largest share of its kinetic energy: 191 (×3, 70% F), 267 (×3, 100% F). In a polar crystal these are the transverse frequencies.", "Each element's frequency in cm⁻¹, if one of its atoms moved in every primitive cell, all in step, with the other atoms held, as a root mean square over sites and directions: Sr 105 and F 220. The root mean square of all the frequencies at Γ, with the three acoustic ones as zero, is 190 cm⁻¹."]}, "run_times": {"this_calculation": ["Our DFT code, BLYP DFPT Γ-point phonons with their ground state (3 atoms, 6×6×6 k-mesh): 3 s on 4 vCPUs (Intel Xeon)."]}}